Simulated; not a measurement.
{"formula": "RhIn3", "space_group": "P4_2/mnm", "property": "phonon-limited electrical resistivity", "method": {"name": "Harmonic phonons and their coupling to the electrons by linear response in r²SCAN, without spin–orbit coupling, and then the Boltzmann equation, whose result our own script scales to the converged plasma energy", "program": "dft", "known_error": "In our tests it gave 0.35 to 1.6 times the measured resistivities of 37 compounds, and typically 0.85 times."}, "notes": ["The mesh of phonons stands for a supercell 12 Å wide. The electrons' smearing of 0.4 eV, with which the phonons were calculated, can hide a weak charge-density wave. For the sums over the Fermi surface, the phonons and their coupling were interpolated onto a much denser mesh.", "The resistivity that is given without an axis is the inverse of the conductivity's mean over directions, the mean free path is a mean too, and the plasma energy a root mean square.", "In our tests on 20 superconductors, λ in r²SCAN was typically 1.5 times the value inferred from experiment."], "caution": "Some of these results are doubtful; see the notes after them.", "values": {"resistivity_300K_microohm_cm": 71, "resistivity_by_axis_300K_microohm_cm": {"a": 81, "c": 57}, "resistivity_rise_300K_percent_per_K": 0.34, "resistivity_77K_microohm_cm": 16, "resistivity_of_8nm_wire_along_best_of_three_axes_300K_microohm_cm": 100, "current_weighted_mean_free_path_300K_nm": 6.6, "drude_lifetime_300K_fs": 10, "electronic_thermal_conductivity_by_wiedemann_franz_300K_W_per_m_K": 10, "plasma_energy_eV": 2.6, "plasma_energy_by_axis_eV": {"a": 2.4, "c": 2.9}, "root_mean_square_fermi_speed_1e6_m_per_s": 0.55, "states_of_both_spins_at_fermi_level_per_eV_per_atom": 0.19, "electron_phonon_coupling_lambda": 0.42, "transport_electron_phonon_coupling": 0.43, "phonon_energy_below_which_half_of_the_transport_coupling_lies_meV": 7.2, "phonon_energy_below_which_half_of_the_resistivity_at_77K_lies_meV": 6.0}, "structure": {"cell": {"a": 7.027, "c": 7.189}, "sites": [["Rh", "4f", 0.1561, 0.1561, 0], ["In", "4c", 0, 0.5, 0], ["In", "8j", 0.3485, 0.3485, 0.2579]], "relaxed_in": "r²SCAN", "starting_structure": "a calculated one from the Materials Project"}, "ground_state": {"method": "r²SCAN", "program": "dft", "energy_above_hull_meV_per_atom": 0, "magnetic_order": "none"}, "notes_on_the_results": {"notes": ["In μΩ cm, the resistivity is 1207 times the transport coupling, λ_tr, over the square of the plasma energy in eV, times 0.99 for how fully 300 K excites the phonons, and times 0.94 for the rest: the current favours the states that scatter least, and the bands change within kT of the Fermi level. The rise with temperature and the value at 77 K are by Ziman's formula, which at 77 K lay 10 to 80% above the full Boltzmann equation in our tests.", "The wire is a square one along c, the best of three directions at right angles, whose walls scatter every electron diffusely. Wires in other directions may differ: in our two tests on cubic metals, they gave up to 7% more in NiAl, and about twice as much in ReO₃.", "The mean free path isn't scaled to the converged plasma energy, and its convergence with the mesh for the Fermi surface wasn't checked. With an eighth of the points on the mesh for the Fermi surface, the resistivity comes out 3% lower, and changes by up to 3% along single directions, and the wire's differs by 2%. The full mesh's density of states is within 3% of the converged one. The phonons' own mesh wasn't refined. At q = (0, 0, 0.5), q = (0.5, 0, 0) and q = (0.5, 0.5, 0.5) in the reciprocal axes of the cell that is given, where a distortion would double the primitive cell, the phonons are merely interpolated, so an instability there could be missed.", "The remaining notes are on the crystal's structure and ground state.", "Learned potentials relaxed some other structures of this formula and put them higher, and DFT didn't calculate them, so one may still be lower."]}, "run_times": {"this_property": ["r²SCAN single point, 2 runs (16 atoms): 10 s (36 k-points) and 25 s (250 k-points) on 4 vCPUs (AMD EPYC).", "r²SCAN relaxation (16 atoms, 108 k-points, 2 steps): 10 s on 16 vCPUs (AMD EPYC).", "r²SCAN DFPT electron–phonon coupling with its ground state, Boltzmann resistivity and Eliashberg equations (16 atoms, 108 k-points, 4-point q-mesh, 2,048-point fine k- and q-mesh): 84 min on 60 vCPUs (Intel Xeon).", "Together these used 84 vCPU-hours."]}}